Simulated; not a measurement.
{"formula": "BaFeAsO", "space_group": "P4/nmm", "property": "plasma frequency and Fermi velocity", "method": {"name": "r²SCAN", "program": "The DFT code and BoltzTraP2 26.3.1", "known_error": "In our tests on 28 metals, its plasma frequencies missed the measured ones by 13% in the median and were mostly too high, most of all in the magnets Fe and FeSn, at 1.7 and 2.6 times the measured."}, "notes": ["BoltzTraP2 interpolated the bands from 1887 irreducible k-points. The sums over the Fermi surface are at 300 K, without spin–orbit coupling. The plasma frequency is Drude's, unscreened. All electrons are taken to have one mean free path λ, which isn't calculated. Correlations that make electrons heavier are left out.", "These are the figures of the magnetic order that is given, and can change much with that order.", "The remaining notes are on the crystal's structure and ground state.", "In square sheets of Fe in tetrahedra, r²SCAN gives moments that are too large, and often a gap. Real crystals with such sheets are mostly metals, with smaller moments or, as in FeSe and LiFeAs, no magnetic order.", "r²SCAN can give a metal moments that are too large, or that the real one lacks, and can choose the wrong order."], "caution": "Some of these results are doubtful; see the notes after them.", "structure": {"origin_choice": 2, "cell": {"a": 4.178, "c": 10.328}, "sites": [["Ba", "2c", 0.25, 0.25, 0.3687], ["Fe", "2a", 0.75, 0.25, 0], ["As", "2c", 0.25, 0.25, 0.8785], ["O", "2b", 0.75, 0.25, 0.5]], "relaxed_in": "r²SCAN", "starting_structure": "a calculated one from the Open Quantum Materials Database"}, "values": {"plasma_frequency_eV": 1.79, "rms_fermi_velocity_1e5_m_per_s": 1.89, "resistivity_times_mean_free_path_1e-16_ohm_m2": 35.4, "lowest_plasma_frequency_eV": 0.16, "highest_plasma_frequency_eV": 2.19, "resistivity_times_mean_free_path_along_best_axis_1e-16_ohm_m2": 23.7, "resistivity_times_mean_free_path_along_worst_axis_1e-16_ohm_m2": null, "spin_polarisation_of_current_percent": -7}, "ground_state": {"method": "r²SCAN", "program": "dft", "energy_above_hull_meV_per_atom": 289, "magnetic_order": "ferrimagnetic"}, "notes_on_the_results": {"notes": ["The plasma frequency is 2.19 eV in the ab plane and 0.16 along c, with a root mean square of 1.79.", "The resistivity times λ is 23.7 × 10⁻¹⁶ Ω m² in the ab plane and 2300 along c, with a harmonic mean of 35.4. A product of over 999 isn't given as a value, since it is only rough, and the k-mesh's noise can make it far too low.", "The mean plasma frequency is 1.22 eV for the majority spin and 1.31 eV for the minority spin, which add in squares. In these sums the two spins have 0.10 and 0.67 states per eV and atom, with root-mean-square velocities of 3.57 and 1.49 × 10⁵ m/s. With one relaxation time, the current's spin polarisation is 7%, in favour of the minority spin.", "A plasma frequency under 0.2 eV may be mostly the k-mesh's noise."]}, "run_times": {"this_property": ["r²SCAN single point with band energies, 10 runs (8 atoms, 486 k-points, spin-polarised): from 18 s (bands at 50 k-points) to 72 s (bands at 943 k-points) on 16 vCPUs (AMD EPYC), summing to 7.7 min.", "BoltzTraP2, band interpolation and Boltzmann transport, 5 runs (8 atoms, 11 bands): from 4 s (50 irreducible k-points) to 36 s (1,887 irreducible k-points) on 4 vCPUs (AMD EPYC), summing to 57 s.", "Together these used 2.1 vCPU-hours."]}}